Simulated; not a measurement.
{"formula": "CaPdPb", "space_group": "P-62m", "property": "surface energy and work function", "of": {"face": "(1 1 -2 0)", "terminations": ["Pd (out of 3 Pd), with 2 Pb at 1.08 Å beneath it as cut", "2 Pd (out of 3 Pd), with Ca at 0.81 Å beneath it as cut"]}, "method": {"name": "r²SCAN on a slab", "program": "dft", "known_error": "In our r²SCAN tests, work functions were 0.2 eV too low on average and up to 0.7 (37 faces of 16 crystals), and five elements' mean surface energies within 21% of measurement; compounds' are untested."}, "notes": ["The surface stress is rough: in our test on one face of a metal, it went from 0.8 to 1.9 N/m with the mesh and the thickness.", "The cut shares one plane's atoms unevenly between the two sides, and a face that ends in a whole plane can have very different values.", "The slab's two sides differ, so its energy and stress are their means, and any pair of numbers is in the order of the terminations.", "The slab is bare and stoichiometric. A learned potential (PET-OMat) chose its cut and starting positions, from which r²SCAN relaxed it, with its middle held. A reconstruction may have been missed, and no other thickness was tried.", "The values leave out spin–orbit coupling.", "The remaining notes are on the crystal's structure and ground state.", "A real form can lie above another if it is made at high pressure or temperature. DFT can also misrank two forms, as r²SCAN puts rutile above anatase, and hcp Co above bcc."], "caution": "The crystal's structure or ground state is in some doubt; see the notes after the results.", "values": {"mean_surface_energy_J_per_m2": 0.9, "work_function_eV": [4.26, 3.6], "mean_tensile_surface_stress_averaged_over_directions_N_per_m": 0.3, "outer_atoms_move_out_from_slab_middle_A": [{"Pd": -0.35}, {"Pd": -0.32}]}, "structure": {"cell": {"a": 7.925, "c": 3.842}, "sites": [["Ca", "3f", 0.3977, 0, 0], ["Pd", "1a", 0, 0, 0], ["Pd", "2d", "1/3", "2/3", 0.5], ["Pb", "3g", 0.7283, 0, 0.5]], "relaxed_in": "r²SCAN", "starting_structure": "a measured one from the Crystallography Open Database", "slab": {"atoms": 27, "thickness_A": 11.9, "surface_cell": {"a": 3.84, "b": 13.73, "gamma": 90.0}}}, "ground_state": {"method": "r²SCAN", "program": "dft", "energy_above_hull_meV_per_atom": 6, "magnetic_order": "none"}, "notes_on_the_results": {"notes": ["The cut breaks 11.4 Ca–Pb (3.25 to 3.39 Å), 11.4 Ca–Pd (3.10 to 3.15 Å) and 11.4 Pd–Pb (2.89 to 2.92 Å) bonds per nm², for the two new faces together.", "Another cut of this face gives 0.93 J/m², as the mean of its two sides.", "The remaining notes are on the crystal's structure and ground state.", "The crystal lies 6 meV per atom above another structure of this formula, one from the Materials Project in space group Pnma."]}, "run_times": {"this_property": ["The learned potential PET-OMat, first guess at the structure, which DFT may not use (9 atoms): 7 s on 4 vCPUs (AMD EPYC).", "The learned potential PET-OMat, screening and relaxations of candidate slabs, 3 runs (at most 112 atoms): from 48 s (1 face) to 2.9 min (10 faces) on 16 vCPUs (Intel Xeon), summing to 4.7 min.", "r²SCAN relaxation in a fixed cell, 6 runs (cell with vacuum): from 48 s (18 atoms, 50 k-points, 4 steps) to 15 min (72 atoms, 15 k-points, 7 steps) on 16 vCPUs (Intel Xeon), summing to 23 min.", "r²SCAN single point, 8 runs: from 49 s (18 atoms, 105 k-points, cell with vacuum) to 6.2 min (72 atoms, 28 k-points, cell with vacuum) on 16 vCPUs (Intel Xeon), summing to 18 min.", "r²SCAN single point, 3 runs (9 atoms): from 3.8 min (1,020 k-points) to 6.0 min (1,176 k-points) on 4 vCPUs (Intel Xeon), summing to 14 min.", "Together these used 13 vCPU-hours.", "These runs were for 6 cuts of its faces together."]}}